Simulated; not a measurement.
{"formula": "CaLaMg2Ni", "space_group": "P4/mmm", "property": "optical response and colour of a metal", "method": {"name": "r²SCAN", "program": "dft", "known_error": "In our tests on 21 metals, its reflectance near 633 nm missed the measured one by 4 percentage points in the median, but by 19 to 28 in copper, TiN and AuAl₂, and in an earlier test by 38 in VN."}, "notes": ["The spectrum is that of independent particles, without local fields or spin–orbit coupling. The free electrons' damping isn't calculated, but taken as 0.1 eV. The transitions between bands are smeared by 0.1 eV, and their lifetimes, which would smooth peaks and dips, are left out.", "A reflectance is a flat surface's at normal incidence, and the colour is that of its mirror reflection in daylight. They and ε are means over polarisations. The film is free-standing and has that mean ε, and the sunlight is AM1.5G. The sphere is far smaller than the wavelength, and a value for a range is a mean over photon energy. The dip is the lowest clear local minimum from 390 to 750 nm, and its place is only rough.", "r²SCAN misplaces the f levels of La, so the transitions from or to them are unreliable.", "The lowest plasmon is taken as the first energy at which ε₁ rises through zero with an ε₂ under 2, or under 5 if that zero is sharp. The strongest peak of energy loss can lie far higher. Over 8 eV ε₁ often grazes zero, so the plasmon can be many eV wide, and another zero could have counted. Its energy hasn't been tested against measurement."], "values": {"unscreened_plasma_energy_of_free_electrons_eV": 3.53, "least_unscreened_plasma_energy_over_polarisations_eV": 3.06, "polarisation_of_plasmon_and_onset": "along c", "lowest_plasmon_eV": 11.53, "interband_onset_eV": null, "reflectance_percent": {"450 nm": 50, "550 nm": 50, "633 nm": 49, "650 nm": 49}, "permittivity_at_633_nm": {"ε1": 2.1, "ε2": 12}, "dip_in_reflectance": {"wavelength_nm": 390, "reflectance_percent": 48}, "interband_ε2": {"0.5 eV": 28, "0.75 eV": 21, "1 eV": 32, "1.25 eV": 20, "1.5 eV": 15, "2 eV": 12, "3 eV": 9.7, "5 eV": 4.9}, "colour_CIELAB": {"L*": 76, "a*": -1, "b*": 0, "C*": 1}, "sunlight_absorbed_by_an_opaque_piece_percent": 45, "daylight_through_a_10_nm_film_percent": 29, "width_of_hyperbolic_range_eV": 0.0, "absorption_of_a_small_sphere_in_water_um2_per_um3": {"400 to 700 nm": 22, "700 to 1350 nm": 7.5}, "mean_interband_ε2_from_800_to_2500_nm": 23}, "structure": {"cell": {"a": 5.214, "c": 5.045}, "sites": [["Ca", "1a", 0, 0, 0], ["La", "1c", 0.5, 0.5, 0], ["Mg", "2e", 0, 0.5, 0.5], ["Ni", "1d", 0.5, 0.5, 0.5]], "relaxed_in": "r²SCAN", "starting_structure": "a calculated one from the Alexandria database"}, "ground_state": {"method": "r²SCAN", "program": "dft", "energy_above_hull_meV_per_atom": 56, "magnetic_order": "none"}, "notes_on_the_results": {"notes": ["The free electrons' plasma energy is 3.53 eV (3.1 across c and 4.3 along c). The plasmon is given for light polarised along c, where the crystal conducts best. That polarisation's ε₁ first rises through zero at 1.35 eV, but with an ε₂ of 11 that is too damped to count as a plasmon. The lowest zero that is sharp, or has little loss, is the plasmon at 11.53 eV.", "Up to 8 eV, the mean ε₂ of the transitions between bands has local peaks of 34 at 1.0 eV and 17 at 2.3 eV. For light polarised along c, the ε₂ of the transitions between bands is already over 1 at 0.3 eV, the lowest energy that is looked at, so no onset is given. A clear window, in which it stays under 1 just above the plasmon, is looked for only where the plasmon lies under 5 eV.", "At 633 nm, by axis, ε is −3.4 + 11i across c and 13 + 15i along c. Depending on the polarisation, it reflects 51% across c and 44% along c, a contrast of 7 points.", "Between 0.5 and 5 eV, a small sphere of it in water absorbs with its most prominent peak at 4.36 eV, where its cross-section for each volume is 95 μm² per μm³ and ε is −3.9 + 4.6i for the polarisation that absorbs most. The sphere's plasmon needs ε₁ near −3.5 and a small ε₂.", "From 1.36 eV to 2.35 eV, ε₁ is negative for one polarisation and positive for another, and that is the widest of several such stretches. But to count as hyperbolic it has to be larger in size than ε₂ in both, and no such range is 0.05 eV wide. Within that stretch it comes nearest at 1.68 eV, where ε is −7.5 + 13i across c and 7.6 + 12i along c."]}, "run_times": {"this_property": ["r²SCAN single point with independent-particle optics (5 atoms, 432 k-points, 90 bands, k·p interpolation between the k-points): 54 s on 4 vCPUs (AMD EPYC)."]}}